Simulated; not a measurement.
{"formula": "TiRhPtGa", "space_group": "I-4m2", "property": "Bader charges", "method": {"name": "r²SCAN, with Bader's analysis of the density", "program": "our DFT code", "known_error": "In our tests on over 100 crystals, our DFT code's and VASP's mean charges of an element differed by 0.01 e in the median, and by about 0.3 e at most, in perchlorates, where our DFT code's match a calculation with all the electrons."}, "notes": ["A Bader charge is not an oxidation state: in a salt it's usually smaller, and in an alloy it also counts how the atoms share the space.", "Our own script averages the atoms' charges, and gives any maximum of the density on a bond between two like atoms of a non-metal or metalloid to those atoms.", "Electrons between the atoms, as in an electride, count as an atom's unless the density has a maximum there.", "The values leave out spin–orbit coupling."], "values": {"mean_charges_e": {"Ti": 1.54, "Rh": -0.73, "Pt": -1.22, "Ga": 0.41}, "mean_basin_volumes_Å3": {"Ti": 9.1, "Rh": 17.0, "Pt": 19.6, "Ga": 12.1}}, "structure": {"cell": {"a": 3.976, "c": 7.317}, "sites": [["Ti", "2a", 0, 0, 0], ["Rh", "2c", 0, 0.5, 0.25], ["Pt", "2d", 0, 0.5, 0.75], ["Ga", "2b", 0, 0, 0.5]], "relaxed_in": "r²SCAN", "starting_structure": "a calculated one from the Alexandria database"}, "ground_state": {"method": "r²SCAN", "program": "our DFT code", "energy_above_hull_meV_per_atom": 0, "magnetic_order": "none"}, "run_times": {"this_property": ["Our DFT code, r²SCAN single point with Bader charges (4 atoms, 3,456 k-points): 31 s on 4 vCPUs (AMD EPYC)."]}}